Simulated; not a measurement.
{"formula": "V3O4F2", "space_group": "Pc", "property": "effective masses", "method": {"name": "r²SCAN+U without spin–orbit coupling or phonons, as the bare bands' conductivity masses, averaged over each edge's carriers at 300 K", "program": "The DFT code and BoltzTraP2 26.3.1"}, "notes": ["A carrier's mass is the harmonic mean over directions.", "The distance to the next band is the least at one k-point, among the states within 0.1 eV of the edge.", "A density-of-states mass is that of one band with both spins which would hold as many carriers.", "The moments are held in their order, which a real crystal may have lost at 300 K. Another order, even of nearly the same energy, can halve or double a heavy mass.", "These masses can depend strongly on the U, and with the same U two codes differed by a quarter in one of our tests. Real carriers in such a crystal may hop as small polarons, which are left out.", "Coordinates of k are in the reciprocal axes of the conventional cell.", "The remaining notes are on the crystal's structure and ground state.", "In our tests on oxides, the gap in r²SCAN with a U missed measured ones by 0.5 eV on average, and was about as often too wide as too narrow.", "r²SCAN+U can choose the wrong magnetic order, or give one to a crystal that really has none.", "With a U, an order of the d orbitals can distort a crystal far more than it really does."], "caution": "Some of these results are doubtful; see the notes after them.", "structure": {"cell": {"a": 4.548, "b": 4.579, "c": 10.166, "beta": 115.96}, "sites": [["V", "2a", 0, 0.2042, 0], ["V", "2a", 0.3128, 0.2236, 0.3154], ["V", "2a", 0.6209, 0.2489, 0.6596], ["O", "2a", 0.2681, 0.058, 0.4874], ["O", "2a", 0.3288, 0.4351, 0.1533], ["O", "2a", 0.6121, 0.0703, 0.827], ["O", "2a", 0.9359, 0.0373, 0.1522], ["F", "2a", 0.0081, 0.4563, 0.8292], ["F", "2a", 0.6752, 0.4528, 0.488]], "relaxed_in": "r²SCAN+U (U = 1 eV on V)", "starting_structure": "a calculated one from the Materials Project"}, "values": {"electron_mass_mₑ": 3.0, "electron_masses_by_direction_mₑ": {"at 6° from [10−1]": 1.3, "along b": 7.4, "at 24° from the normal to the bc plane": 13}, "electron_density_of_states_mass_mₑ": 3.7, "effective_density_of_conduction_states_at_300_K_per_cm3": 1.8e+20, "conduction_bottom_at": "zone-boundary point k = (0.5, 0, 0)", "distance_to_the_next_conduction_band_of_its_spin_eV": 0.06, "distance_to_the_conduction_bottom_of_the_other_spin_eV": 1.36, "hole_mass_mₑ": 7.8, "hole_masses_by_direction_mₑ": {"at 10° from the normal to the bc plane": 6.8, "along b": 7.5, "at 10° from c": 9.4}, "hole_density_of_states_mass_mₑ": 5.4, "effective_density_of_valence_states_at_300_K_per_cm3": 3.2e+20, "valence_top_at": "zone-boundary point k = (0.5, 0, 0)", "distance_to_the_next_valence_band_of_its_spin_eV": 0.0, "distance_to_the_valence_top_of_the_other_spin_eV": 2.09}, "ground_state": {"method": "r²SCAN+U", "program": "dft", "energy_above_hull_meV_per_atom": 2, "magnetic_order": "ferromagnetic"}, "notes_on_the_results": {"notes": ["The gap of these bands, 0.51 eV, is well under HSE06's, 1.80, but HSE06 can overstate the gaps of such compounds, so either may be the nearer.", "The real crystal may be a metal, without these band edges.", "The remaining notes are on the crystal's structure and ground state.", "The crystal's relaxation began in space group Pmn2_1 with 18 atoms in the primitive cell, and didn't keep that symmetry."], "on_the_method": {"known_error": "We have no test on magnets or on bands as narrow as its electrons' and holes', whose masses depend strongly on the functional and the U, and whose real carriers often hop as small polarons."}}, "run_times": {"this_property": ["r²SCAN+U single point with band energies, 5 runs (18 atoms, 192 k-points, spin-polarised): from 47 s (bands at 86 k-points) to 2.0 min (bands at 320 k-points) on 16 vCPUs (Intel Xeon), summing to 7.1 min.", "BoltzTraP2, band interpolation and Boltzmann transport (18 atoms, 10 bands, 602 irreducible k-points): 11 s on 4 vCPUs (Intel Xeon).", "Together these used 1.9 vCPU-hours."]}}